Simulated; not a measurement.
{"formula": "Au2Zn", "space_group": "I4/mmm", "property": "band gap", "method": {"name": "HSE06, without phonons or spin–orbit coupling", "program": "dft", "known_error": "In our tests HSE06 closed several narrow gaps, of up to 0.3 eV, and an optical one of 0.75 eV. A zero can also be false where the real crystal has a lower symmetry."}, "values": {"band_gap_eV": 0.0, "band_gap_with_spin_orbit_eV": null}, "structure": {"cell": {"a": 3.013, "c": 10.744}, "sites": [["Au", "4e", 0, 0, 0.3458], ["Zn", "2a", 0, 0, 0]], "relaxed_in": "r²SCAN", "starting_structure": "a calculated one, made by putting other elements into a structure from the Materials Project or the Crystallography Open Database and relaxing it with the learned potential PET-OMat"}, "ground_state": {"method": "r²SCAN", "program": "dft", "energy_above_hull_meV_per_atom": 7, "band_gap_eV": 0.0, "band_gap_with_spin_orbit_eV": 0.0, "magnetic_order": "none"}, "notes_on_the_results": {"notes": ["HSE06 with spin–orbit coupling wasn't run, since so plain a metal would have no gap with it either."]}, "run_times": {"this_property": ["HSE06 single point with band energies (3 atoms, 486 k-points, bands at 7 k-points): 71 s on 16 vCPUs (AMD EPYC)."]}}